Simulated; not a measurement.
{"formula": "Sr2BN2F", "space_group": "Pnma", "property": "point defect", "of": {"defect": "La on Sr's site", "site": ["Sr", "4c", 0.0262, 0.25, 0.1616]}, "method": {"name": "HSE06 supercell at one k-point, with the atoms held where r²SCAN left them after a search in PBEsol, and corrected for its size", "program": "VASP 6.6.1, with our DFT code for the band gap and the permittivities, and pydefect 0.10.1 for the correction", "known_error": "Twenty donors' levels were 0.13 eV from measured ones on average, but the eight deeper than 0.1 eV were 0.3 off and the worst 1.2."}, "notes": ["Charges from +1 to −1 were calculated, in a supercell of 72 atoms whose images lie 9.9 Å apart. There, at one mean-value k-point, away from Γ, VASP relaxed twelve defect structures with PBEsol, and then, with r²SCAN, the best at each charge that the defect held. A relaxation stops, often at its first step in the second functional, once it is predicted to gain under 4 meV more in the first or 8 meV in the second, and that gain is counted. One that runs out of steps may have up to 50 meV left. The size correction (after Kumagai and Oba) uses a static permittivity of 9.4 to 10.4 by axis. Of two sites it is on the one that is lowest at a charge of +1, by 0.34 eV in PBEsol. Its other charges were started only there, and on another site its levels may differ.", "Where La has a partly filled d or f shell, its levels are less sure, since its structures and spins come from semilocal functionals, and a hybrid too can misplace such a shell.", "This La has its usual valence at a charge of +1, so at −1 the last electrons may be trapped on the host's atoms beside it. Only the nearest neighbours are listed, so longer bonds may be left out.", "The remaining notes are on the crystal's structure and ground state.", "The gap in r²SCAN is typically 20 to 30% too narrow, by our tests."], "caution": "Some of these results are doubtful; see the notes after them.", "values": {"host_band_gap_eV": 3.74, "stable_charges": null, "transition_levels": [{"charges": "+1/-1", "above_valence_band_eV": null, "below_conduction_band_eV": null}]}, "structure": {"cell": {"a": 9.865, "b": 3.908, "c": 10.197}, "sites": [["Sr", "4c", 0.0262, 0.25, 0.1616], ["Sr", "4c", 0.1767, 0.25, 0.5201], ["B", "4c", 0.2289, 0.25, 0.8276], ["N", "4c", 0.1472, 0.25, 0.9337], ["N", "4c", 0.3173, 0.25, 0.7293], ["F", "4c", 0.4538, 0.25, 0.1005]], "relaxed_in": "r²SCAN", "starting_structure": "a measured one from the Crystallography Open Database"}, "ground_state": {"method": "r²SCAN", "program": "our DFT code", "energy_above_hull_meV_per_atom": 0, "magnetic_order": "none"}, "notes_on_the_results": {"notes": ["VASP then ran HSE06 on two of the defect's structures and on the perfect cell, with the atoms held. Those are the states that were stable in r²SCAN or might become so, with any other spin that lay lowest in PBEsol but that neither of the two could hold, and the hybrid hasn't tested any other charge. The valence-band top is the perfect cell's highest level, moved by r²SCAN's step from its k-point to the true top, and the gap of 3.7 eV is HSE06's by our DFT code.", "As the Fermi level rises through the gap, the defect's charge seems to go from +1 to −1. (+1/−1) isn't settled: at a charge of 0, the search for a trapped electron found only one that has at most a quarter of its orbital on any one atom, and whose depth this method can't give. Such a carrier can still be a small polaron that one atom shares with its neighbours. By r²SCAN or r²SCAN+rVV10, with the self-interaction taken out, most that we examined had over two thirds of their orbital on seven atoms. Whatever that state's energy, the charges +1 and −1 cross 3.56 eV above the valence-band top and 0.18 eV below the conduction-band bottom, so the donor level is at least that deep. The charge of −1 may not be stable at all, since the state at a charge of 0 may lie lower.", "Counting from the valence-band top, the study from r²SCAN's energies, in the same gap, has (+1/−1) unsettled at 3.50 eV. Not all of that study's levels are settled.", "At a charge of +1, it has 5 N at 2.47 to 2.66 Å and 1 F at 2.54 Å, where Sr had 1 F at 2.53 Å and 5 N at 2.58 to 2.77 Å. At a charge of −1, it has 5 N at 2.49 to 2.75 Å, 1 F at 2.58 Å and 1 B at 2.75 Å, where Sr had 1 F at 2.53 Å and 5 N at 2.58 to 2.77 Å.", "HSE06 often makes so wide a gap too narrow, by a few tenths of an eV or, in the widest, by over 2 eV, so levels may lie further from one edge or both than is given, and one just inside the true gap may be missed."]}, "run_times": {"this_property": ["Our DFT code, r²SCAN single point (24 atoms, 24 k-points): 14 s on 4 vCPUs (AMD EPYC).", "Our DFT code, HSE06 single point (24 atoms, 12 k-points): 58 s on 16 vCPUs (AMD EPYC).", "Our DFT code, r²SCAN single point with band energies (24 atoms, 48 k-points, bands at 4 k-points): 24 s on 4 vCPUs (AMD EPYC).", "Our DFT code, r²SCAN DFPT Γ-point phonons, permittivity and Born charges with their ground state (24 atoms, 24 k-points, further k-points of its own for the field's response): 51 s on 16 vCPUs (AMD EPYC).", "pydefect, finite-size charge corrections, 21 runs: 2 to 5 s each on 4 vCPUs (AMD EPYC), summing to 61 s.", "Its runs, timed or not, include those on the perfect crystal, and the semilocal search for the defect's structures."]}}